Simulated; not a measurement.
{"formula": "Tl2O", "space_group": "R-3m", "property": "one free layer's structure and bands, and the energy to peel it off the crystal", "method": {"name": "r²SCAN+rVV10, with HSE06 for the gap that is marked so", "program": "dft", "known_error": "In our tests its exfoliation energies lay within the wide scatter of measurements for three crystals and 35% under the one measurement for a fourth, the gaps of 11 monolayers were on average a fifth narrower than tunnelling spectra give on a substrate (which itself narrows them), and the ionisation energies of three dichalcogenides were within 0.15 eV of the usual values on a substrate, so that with the narrow gaps their affinities came out 0.4 to 0.6 eV too large, while wide-gap BN's ionisation energy was 1.5 eV too small. Those tests were all without HSE06."}, "notes": ["Here k is in the reciprocal vectors of the layer's cell.", "The layer's other figures leave out spin–orbit coupling.", "The layer was relaxed with about 14 Å of vacuum between its images, keeping its symmetry, and wasn't tested for distortions or unstable vibrations. Its cell is converged to about 0.3% by its stress, with any steps made between relaxations in fixed cells.", "The space group and the ground state are the bulk crystal's, as are the sizes of the errors in the later notes, though their warnings about the method hold for the layer too.", "The remaining notes are on the crystal's structure and ground state.", "With spin–orbit coupling a gap in r²SCAN+rVV10 is usually too narrow, so it needn't be nearer the real one than the gap without."], "caution": "Some of these results are doubtful; see the notes after them.", "values": {"exfoliation_energy_meV_per_Å2": 23.1, "exfoliation_energy_meV_per_atom": 82, "layer_band_gap_eV": 1.17, "layer_gap_is_direct": null, "layer_least_direct_gap_eV": 1.18, "layer_least_direct_gap_at": "M", "layer_band_gap_hse06_eV": 1.38, "layer_band_gap_with_spin_orbit_eV": 1.03, "layer_ionisation_energy_eV": 5.07, "layer_electron_affinity_eV": 3.9, "layer_magnetic_order": "none", "layer_thickness_between_outermost_nuclei_Å": 3.05, "layer_strain_when_freed_percent": -0.6, "layer_spacing_in_the_crystal_Å": 6.38, "shortest_contact_between_layers_Å": 3.9}, "structure": {"free_layer": {"layer_group_in_its_standard_setting": "p-3m1", "cell": {"a": 3.483, "b": 3.483, "gamma": 120.0}, "columns": ["element", "x", "y", "height_Å"], "atoms": [["Tl", 0.3333, 0.6667, -1.524], ["Tl", 0.6667, 0.3333, 1.524], ["O", 0.0, 0.0, 0.0]], "relaxed_in": "r²SCAN+rVV10"}, "bulk_crystal": {"cell": {"a": 3.504, "c": 38.273}, "sites": [["Tl", "6c", 0, 0, 0.1225], ["Tl", "6c", 0, 0, 0.2897], ["O", "6c", 0, 0, 0.4165]], "relaxed_in": "r²SCAN+rVV10", "starting_structure": "a calculated one from the Materials Project"}}, "ground_state": {"method": "r²SCAN+rVV10", "program": "dft", "energy_above_hull_meV_per_atom": 0, "magnetic_order": "none"}, "notes_on_the_results": {"notes": ["The layer's gap comes out indirect, with its valence top at a point near k = (0.43, 0.14) and its conduction bottom at M, but by under 0.1 eV, too little for the method to settle.", "In HSE06, by the DFT code, at the same positions and without spin–orbit coupling, the layer's gap is 1.38 eV, direct or nearly so. The crystal's gap in HSE06 is 1.00 eV.", "In the DFT code's r²SCAN+rVV10, the layer's gap is 1.03 eV with spin–orbit coupling and 1.17 eV without.", "The shortest contact between the crystal's layers is Tl–Tl, which may be partly a chemical bond, unlike those in the van der Waals crystals of our tests.", "The remaining notes are on the crystal's structure and ground state.", "The crystal's relaxation began in space group C2/m with 6 atoms in the primitive cell, and ended within 0.03 Å of the higher symmetry of space group R-3m.", "At its size, the gap in r²SCAN+rVV10 is typically 20 to 40% too narrow, by our tests, and can be under half the real one."]}, "run_times": {"this_property": ["r²SCAN+rVV10 single point, 11 runs: from 5 s (3 atoms, 49 k-points, cell with vacuum) to 17 s (6 atoms, 243 k-points) on 4 vCPUs (AMD EPYC), summing to 2.5 min.", "r²SCAN+rVV10 relaxation in a fixed cell, 3 runs (3 atoms, 81 k-points, cell with vacuum, 4 steps): 7 s each on 4 vCPUs (AMD EPYC), summing to 21 s.", "r²SCAN+rVV10 single point with band energies, 4 runs (3 atoms, 49 k-points, cell with vacuum): from 6 s (bands at 39 k-points) to 7 s (bands at 10 k-points) on 4 vCPUs (AMD EPYC), summing to 26 s.", "HSE06 single point with band energies, 2 runs: 15 s (3 atoms, 144 k-points, bands at 3 k-points) and 22 s (6 atoms, 128 k-points, bands at 6 k-points) on 16 vCPUs (AMD EPYC).", "r²SCAN+rVV10+SOC single point with band energies (3 atoms, 36 k-points, bands at 9 k-points, cell with vacuum): 8 s on 4 vCPUs (AMD EPYC).", "r²SCAN+rVV10+SOC single point with band energies (3 atoms, 36 k-points, with a search for the band edges over many further k-points, cell with vacuum): 10 s on 16 vCPUs (AMD EPYC).", "Together these used 26 vCPU-minutes."]}}